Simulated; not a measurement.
{"series": "A free film of HfO2, 6 layers of cations thick, with 4 in each, at its crystal's own lattice, with 2 × (H2O taken up) on each face of the cell, doped with 1 × (1 Al for Hf and 1 interstitial H) in the cell", "what_changes": "the phase and its face", "about": "These values are gathered from the members' own records, and the series may have further members that aren't given here. A pair of members is compared in the methods that have both. The methods disagree on it if two put it in opposite orders, each by more than any stated margin, and it's otherwise too close to tell if one is within that margin. Signs are counted likewise. A percentage is null where the mean size is within the margin. Agreement between methods doesn't show that they're right.", "quantities": [{"quantity": "the segregation energy from the middle to the top layer, in eV for each atom of the first-named dopant", "methods_and_checks": ["Single points, in VASP unless another code is named, on r²SCAN+rVV10 structures that the learned potential PET-MAD searched, at 0 K with static nuclei. One-shot HSE06 is HSE06's energy and levels on r²SCAN+rVV10's orbitals, without self-consistency. Each member is in the lowest form that was found to keep its phase and its dopants' depth, and their sites in those needn't be alike. r²SCAN+rVV10's segregation energies, against 4 estimated from annealed surfaces (Y in ZrO2 and Al2O3, Ca in MgO and Mg in Al2O3): 143% off on average (our mark is 50%), and 3 are too large in size; 4 of 4 have the right sign. This missed our marks. Their trends across dopants, and the solution energies, are unchecked. A search with twice the effort, from another seed, found a lower form, by over 0.05 eV a cell, in 3 of 35 of the dopants' depths that keep their phase. The largest gain was 1.05 eV a cell, or 70% of their mean solution energy."], "members": [{"member": "monoclinic (P2₁/c), (-111)", "r²SCAN+rVV10": -0.853, "r²SCAN": -0.841, "PBEsol": -0.701, "LDA": -0.666, "one-shot HSE06": -0.841}, {"member": "tetragonal (P4₂/nmc), (101)", "note": "Its record lists doubts.", "r²SCAN+rVV10": -1.406, "r²SCAN": -1.414, "PBEsol": -1.196, "LDA": -1.196, "one-shot HSE06": -1.484}], "agreement": {"margin": 0.03, "all methods": {"on_each_member's_sign": {"agree": 2, "disagree": 0}, "on_each_pair's_order": {"agree": 1, "disagree": 0}}, "r²SCAN against r²SCAN+rVV10": {"on_each_member's_sign": {"agree": 2, "disagree": 0}, "on_each_pair's_order": {"agree": 1, "disagree": 0}, "mean_difference": 0.002, "mean_absolute_difference_as_percent_of_the_mean_size": 0.9, "mean_absolute_difference_in_changes_between_members_as_percent_of_their_mean_size": 3.6}, "PBEsol against r²SCAN+rVV10": {"on_each_member's_sign": {"agree": 2, "disagree": 0}, "on_each_pair's_order": {"agree": 1, "disagree": 0}, "mean_difference": 0.181, "mean_absolute_difference_as_percent_of_the_mean_size": 16.0, "mean_absolute_difference_in_changes_between_members_as_percent_of_their_mean_size": 10.5}, "LDA against r²SCAN+rVV10": {"on_each_member's_sign": {"agree": 2, "disagree": 0}, "on_each_pair's_order": {"agree": 1, "disagree": 0}, "mean_difference": 0.198, "mean_absolute_difference_as_percent_of_the_mean_size": 17.6, "mean_absolute_difference_in_changes_between_members_as_percent_of_their_mean_size": 4.2}, "one-shot HSE06 against r²SCAN+rVV10": {"on_each_member's_sign": {"agree": 2, "disagree": 0}, "on_each_pair's_order": {"agree": 1, "disagree": 0}, "mean_difference": -0.033, "mean_absolute_difference_as_percent_of_the_mean_size": 4.0, "mean_absolute_difference_in_changes_between_members_as_percent_of_their_mean_size": 16.3}}}, {"quantity": "the segregation energy from the middle to the second layer, in eV for each atom of the first-named dopant", "methods_and_checks": ["Single points, in VASP unless another code is named, on r²SCAN+rVV10 structures that the learned potential PET-MAD searched, at 0 K with static nuclei. One-shot HSE06 is HSE06's energy and levels on r²SCAN+rVV10's orbitals, without self-consistency. Each member is in the lowest form that was found to keep its phase and its dopants' depth, and their sites in those needn't be alike. r²SCAN+rVV10's segregation energies, against 4 estimated from annealed surfaces (Y in ZrO2 and Al2O3, Ca in MgO and Mg in Al2O3): 143% off on average (our mark is 50%), and 3 are too large in size; 4 of 4 have the right sign. This missed our marks. Their trends across dopants, and the solution energies, are unchecked. A search with twice the effort, from another seed, found a lower form, by over 0.05 eV a cell, in 3 of 35 of the dopants' depths that keep their phase. The largest gain was 1.05 eV a cell, or 70% of their mean solution energy."], "members": [{"member": "monoclinic (P2₁/c), (-111)", "r²SCAN+rVV10": -0.125, "r²SCAN": -0.092, "PBEsol": -0.119, "LDA": -0.177, "one-shot HSE06": -0.082}, {"member": "tetragonal (P4₂/nmc), (101)", "note": "Its record lists doubts.", "r²SCAN+rVV10": -0.396, "r²SCAN": -0.408, "PBEsol": -0.285, "LDA": -0.229, "one-shot HSE06": -0.391}], "agreement": {"margin": 0.03, "all methods": {"on_each_member's_sign": {"agree": 2, "disagree": 0}, "on_each_pair's_order": {"agree": 1, "disagree": 0}}, "r²SCAN against r²SCAN+rVV10": {"on_each_member's_sign": {"agree": 2, "disagree": 0}, "on_each_pair's_order": {"agree": 1, "disagree": 0}, "mean_difference": 0.0105, "mean_absolute_difference_as_percent_of_the_mean_size": 8.6, "mean_absolute_difference_in_changes_between_members_as_percent_of_their_mean_size": 16.6}, "PBEsol against r²SCAN+rVV10": {"on_each_member's_sign": {"agree": 2, "disagree": 0}, "on_each_pair's_order": {"agree": 1, "disagree": 0}, "mean_difference": 0.0585, "mean_absolute_difference_as_percent_of_the_mean_size": 22.5, "mean_absolute_difference_in_changes_between_members_as_percent_of_their_mean_size": 38.7}, "LDA against r²SCAN+rVV10": {"on_each_member's_sign": {"agree": 2, "disagree": 0}, "on_each_pair's_order": {"agree": 1, "disagree": 0}, "mean_difference": 0.0575, "mean_absolute_difference_as_percent_of_the_mean_size": 42.0, "mean_absolute_difference_in_changes_between_members_as_percent_of_their_mean_size": 80.8}, "one-shot HSE06 against r²SCAN+rVV10": {"on_each_member's_sign": {"agree": 2, "disagree": 0}, "on_each_pair's_order": {"agree": 1, "disagree": 0}, "mean_difference": 0.024, "mean_absolute_difference_as_percent_of_the_mean_size": 9.2, "mean_absolute_difference_in_changes_between_members_as_percent_of_their_mean_size": 14.0}}}, {"quantity": "the segregation energy from the second to the top layer, in eV for each atom of the first-named dopant", "methods_and_checks": ["Single points, in VASP unless another code is named, on r²SCAN+rVV10 structures that the learned potential PET-MAD searched, at 0 K with static nuclei. One-shot HSE06 is HSE06's energy and levels on r²SCAN+rVV10's orbitals, without self-consistency. Each member is in the lowest form that was found to keep its phase and its dopants' depth, and their sites in those needn't be alike. r²SCAN+rVV10's segregation energies, against 4 estimated from annealed surfaces (Y in ZrO2 and Al2O3, Ca in MgO and Mg in Al2O3): 143% off on average (our mark is 50%), and 3 are too large in size; 4 of 4 have the right sign. This missed our marks. Their trends across dopants, and the solution energies, are unchecked. A search with twice the effort, from another seed, found a lower form, by over 0.05 eV a cell, in 3 of 35 of the dopants' depths that keep their phase. The largest gain was 1.05 eV a cell, or 70% of their mean solution energy."], "members": [{"member": "monoclinic (P2₁/c), (-111)", "r²SCAN+rVV10": -0.728, "r²SCAN": -0.749, "PBEsol": -0.582, "LDA": -0.49, "one-shot HSE06": -0.759}, {"member": "tetragonal (P4₂/nmc), (101)", "note": "Its record lists doubts.", "r²SCAN+rVV10": -1.009, "r²SCAN": -1.005, "PBEsol": -0.911, "LDA": -0.967, "one-shot HSE06": -1.093}], "agreement": {"margin": 0.03, "all methods": {"on_each_member's_sign": {"agree": 2, "disagree": 0}, "on_each_pair's_order": {"agree": 1, "disagree": 0}}, "r²SCAN against r²SCAN+rVV10": {"on_each_member's_sign": {"agree": 2, "disagree": 0}, "on_each_pair's_order": {"agree": 1, "disagree": 0}, "mean_difference": -0.0085, "mean_absolute_difference_as_percent_of_the_mean_size": 1.4, "mean_absolute_difference_in_changes_between_members_as_percent_of_their_mean_size": 8.9}, "PBEsol against r²SCAN+rVV10": {"on_each_member's_sign": {"agree": 2, "disagree": 0}, "on_each_pair's_order": {"agree": 1, "disagree": 0}, "mean_difference": 0.122, "mean_absolute_difference_as_percent_of_the_mean_size": 14.0, "mean_absolute_difference_in_changes_between_members_as_percent_of_their_mean_size": 17.1}, "LDA against r²SCAN+rVV10": {"on_each_member's_sign": {"agree": 2, "disagree": 0}, "on_each_pair's_order": {"agree": 1, "disagree": 0}, "mean_difference": 0.14, "mean_absolute_difference_as_percent_of_the_mean_size": 16.1, "mean_absolute_difference_in_changes_between_members_as_percent_of_their_mean_size": 69.8}, "one-shot HSE06 against r²SCAN+rVV10": {"on_each_member's_sign": {"agree": 2, "disagree": 0}, "on_each_pair's_order": {"agree": 1, "disagree": 0}, "mean_difference": -0.0575, "mean_absolute_difference_as_percent_of_the_mean_size": 6.6, "mean_absolute_difference_in_changes_between_members_as_percent_of_their_mean_size": 18.9}}}, {"quantity": "the solution energy in the middle, against the dopants' and the host's own compounds and free H2O at 0 K, in eV for each atom of the first-named dopant", "methods_and_checks": ["Single points, in VASP unless another code is named, on r²SCAN+rVV10 structures that the learned potential PET-MAD searched, at 0 K with static nuclei. One-shot HSE06 is HSE06's energy and levels on r²SCAN+rVV10's orbitals, without self-consistency. Each member is in the lowest form that was found to keep its phase and its dopants' depth, and their sites in those needn't be alike. r²SCAN+rVV10's segregation energies, against 4 estimated from annealed surfaces (Y in ZrO2 and Al2O3, Ca in MgO and Mg in Al2O3): 143% off on average (our mark is 50%), and 3 are too large in size; 4 of 4 have the right sign. This missed our marks. Their trends across dopants, and the solution energies, are unchecked. A search with twice the effort, from another seed, found a lower form, by over 0.05 eV a cell, in 3 of 35 of the dopants' depths that keep their phase. The largest gain was 1.05 eV a cell, or 70% of their mean solution energy."], "members": [{"member": "monoclinic (P2₁/c), (-111)", "r²SCAN+rVV10": 1.076, "r²SCAN": 1.101, "PBEsol": 1.015, "LDA": 0.924, "one-shot HSE06": 1.207}, {"member": "tetragonal (P4₂/nmc), (101)", "note": "Its record lists doubts.", "r²SCAN+rVV10": 0.844, "r²SCAN": 0.783, "PBEsol": 0.825, "LDA": 0.89, "one-shot HSE06": 0.856}], "agreement": {"margin": 0.03, "all methods": {"on_each_member's_sign": {"agree": 2, "disagree": 0}, "on_each_pair's_order": {"agree": 1, "disagree": 0}}, "r²SCAN against r²SCAN+rVV10": {"on_each_member's_sign": {"agree": 2, "disagree": 0}, "on_each_pair's_order": {"agree": 1, "disagree": 0}, "mean_difference": -0.018, "mean_absolute_difference_as_percent_of_the_mean_size": 4.5, "mean_absolute_difference_in_changes_between_members_as_percent_of_their_mean_size": 37.1}, "PBEsol against r²SCAN+rVV10": {"on_each_member's_sign": {"agree": 2, "disagree": 0}, "on_each_pair's_order": {"agree": 1, "disagree": 0}, "mean_difference": -0.04, "mean_absolute_difference_as_percent_of_the_mean_size": 4.2, "mean_absolute_difference_in_changes_between_members_as_percent_of_their_mean_size": 18.1}, "LDA against r²SCAN+rVV10": {"on_each_member's_sign": {"agree": 2, "disagree": 0}, "on_each_pair's_order": {"agree": 1, "disagree": 0}, "mean_difference": -0.053, "mean_absolute_difference_as_percent_of_the_mean_size": 10.3, "mean_absolute_difference_in_changes_between_members_as_percent_of_their_mean_size": 85.3}, "one-shot HSE06 against r²SCAN+rVV10": {"on_each_member's_sign": {"agree": 2, "disagree": 0}, "on_each_pair's_order": {"agree": 1, "disagree": 0}, "mean_difference": 0.0715, "mean_absolute_difference_as_percent_of_the_mean_size": 7.4, "mean_absolute_difference_in_changes_between_members_as_percent_of_their_mean_size": 51.3}}}, {"quantity": "the solution energy in the top layer, against the dopants' and the host's own compounds and free H2O at 0 K, in eV for each atom of the first-named dopant", "methods_and_checks": ["Single points, in VASP unless another code is named, on r²SCAN+rVV10 structures that the learned potential PET-MAD searched, at 0 K with static nuclei. One-shot HSE06 is HSE06's energy and levels on r²SCAN+rVV10's orbitals, without self-consistency. Each member is in the lowest form that was found to keep its phase and its dopants' depth, and their sites in those needn't be alike. r²SCAN+rVV10's segregation energies, against 4 estimated from annealed surfaces (Y in ZrO2 and Al2O3, Ca in MgO and Mg in Al2O3): 143% off on average (our mark is 50%), and 3 are too large in size; 4 of 4 have the right sign. This missed our marks. Their trends across dopants, and the solution energies, are unchecked. A search with twice the effort, from another seed, found a lower form, by over 0.05 eV a cell, in 3 of 35 of the dopants' depths that keep their phase. The largest gain was 1.05 eV a cell, or 70% of their mean solution energy."], "members": [{"member": "monoclinic (P2₁/c), (-111)", "r²SCAN+rVV10": 0.223, "r²SCAN": 0.26, "PBEsol": 0.314, "LDA": 0.258, "one-shot HSE06": 0.367}, {"member": "tetragonal (P4₂/nmc), (101)", "note": "Its record lists doubts.", "r²SCAN+rVV10": -0.562, "r²SCAN": -0.63, "PBEsol": -0.371, "LDA": -0.306, "one-shot HSE06": -0.628}], "agreement": {"margin": 0.03, "all methods": {"on_each_member's_sign": {"agree": 2, "disagree": 0}, "on_each_pair's_order": {"agree": 1, "disagree": 0}}, "r²SCAN against r²SCAN+rVV10": {"on_each_member's_sign": {"agree": 2, "disagree": 0}, "on_each_pair's_order": {"agree": 1, "disagree": 0}, "mean_difference": -0.0155, "mean_absolute_difference_as_percent_of_the_mean_size": 13.4, "mean_absolute_difference_in_changes_between_members_as_percent_of_their_mean_size": 13.4}, "PBEsol against r²SCAN+rVV10": {"on_each_member's_sign": {"agree": 2, "disagree": 0}, "on_each_pair's_order": {"agree": 1, "disagree": 0}, "mean_difference": 0.141, "mean_absolute_difference_as_percent_of_the_mean_size": 35.9, "mean_absolute_difference_in_changes_between_members_as_percent_of_their_mean_size": 12.7}, "LDA against r²SCAN+rVV10": {"on_each_member's_sign": {"agree": 2, "disagree": 0}, "on_each_pair's_order": {"agree": 1, "disagree": 0}, "mean_difference": 0.146, "mean_absolute_difference_as_percent_of_the_mean_size": 37.1, "mean_absolute_difference_in_changes_between_members_as_percent_of_their_mean_size": 28.2}, "one-shot HSE06 against r²SCAN+rVV10": {"on_each_member's_sign": {"agree": 2, "disagree": 0}, "on_each_pair's_order": {"agree": 1, "disagree": 0}, "mean_difference": 0.039, "mean_absolute_difference_as_percent_of_the_mean_size": 26.8, "mean_absolute_difference_in_changes_between_members_as_percent_of_their_mean_size": 26.8}}}, {"quantity": "the change in the top's vacuum level over the bottom's, with the dopants in the top layer, in eV", "methods_and_checks": ["Single points, in VASP unless another code is named, on r²SCAN+rVV10 structures that the learned potential PET-MAD searched, at 0 K with static nuclei. One-shot HSE06 is HSE06's energy and levels on r²SCAN+rVV10's orbitals, without self-consistency. Each member is in the lowest form that was found to keep its phase and its dopants' depth, and their sites in those needn't be alike. It hasn't been checked against measurements. A search with twice the effort, from another seed, found a lower form, by over 0.05 eV a cell, in 3 of 35 of the dopants' depths that keep their phase. The largest gain was 1.05 eV a cell, or 70% of their mean solution energy. With hydrogen on the faces, the levels depend on which of several nearly tied arrangements is lowest. In 33 of our first 94 watered films with several forms, those within 0.1 eV of each other differed by over 0.5 eV in the vacuum's step, and by up to 1.9 eV, or 30% of an ionisation energy. A doped film often has several nearly tied forms, and which is lowest can change the vacuum's step by 1 eV, or as much as its whole size."], "members": [{"member": "monoclinic (P2₁/c), (-111)", "r²SCAN+rVV10": -0.18, "r²SCAN": -0.17, "PBEsol": -0.19, "LDA": -0.2}, {"member": "tetragonal (P4₂/nmc), (101)", "note": "Its record lists doubts.", "r²SCAN+rVV10": -0.26, "r²SCAN": -0.26, "PBEsol": -0.28, "LDA": -0.3}], "agreement": {"margin": 0.05, "all methods": {"on_each_member's_sign": {"agree": 2, "disagree": 0}, "on_each_pair's_order": {"agree": 1, "disagree": 0}}, "r²SCAN against r²SCAN+rVV10": {"on_each_member's_sign": {"agree": 2, "disagree": 0}, "on_each_pair's_order": {"agree": 1, "disagree": 0}, "mean_difference": 0.005, "mean_absolute_difference_as_percent_of_the_mean_size": 2.3, "mean_absolute_difference_in_changes_between_members_as_percent_of_their_mean_size": 12.5}, "PBEsol against r²SCAN+rVV10": {"on_each_member's_sign": {"agree": 2, "disagree": 0}, "on_each_pair's_order": {"agree": 1, "disagree": 0}, "mean_difference": -0.015, "mean_absolute_difference_as_percent_of_the_mean_size": 6.8, "mean_absolute_difference_in_changes_between_members_as_percent_of_their_mean_size": 12.5}, "LDA against r²SCAN+rVV10": {"on_each_member's_sign": {"agree": 2, "disagree": 0}, "on_each_pair's_order": {"agree": 1, "disagree": 0}, "mean_difference": -0.03, "mean_absolute_difference_as_percent_of_the_mean_size": 13.6, "mean_absolute_difference_in_changes_between_members_as_percent_of_their_mean_size": 25.0}}}]}